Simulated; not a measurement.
{"formula": "CrSO4", "space_group": "Cmcm", "property": "refractive index and optical absorption", "method": {"name": "r²SCAN+U by independent particles, moved to HSE06's gap, without excitons, local fields, phonons or spin–orbit coupling", "program": "dft", "known_error": "We have no test on magnets, and in our tests on 54 other crystals with direct gaps over 1.2 eV, it missed the refractive index measured below the gap by 3% on average."}, "notes": ["The onsets share the error of HSE06's gap. In our tests on 44 magnetic insulators of 3d metals, HSE06 missed the measured gap, mostly an edge of absorption, by 0.7 eV on average, and was usually too wide.", "The remaining notes are on the crystal's structure and ground state.", "In our tests on oxides, the gap in r²SCAN with a U missed measured ones by 0.5 eV on average, and was about as often too wide as too narrow.", "r²SCAN+U can choose the wrong magnetic order, or give one to a crystal that really has none."], "caution": "Some of these results are doubtful; see the notes after them.", "values": {"refractive_index_at_long_wavelengths": 1.7, "electronic_permittivity": 2.87, "refractive_index_at_589_nm": 1.72, "refractive_index_at_589_nm_by_polarisation": {"along a": 1.7, "along b": 1.74, "along c": 1.73}, "birefringence_at_long_wavelengths": 0.029, "birefringence_at_589_nm": 0.032, "abbe_number": 29, "onset_of_direct_absorption_at_1_per_μm_eV": 3.15, "onset_above_band_gap_eV": 0.21, "onset_of_direct_absorption_at_10_per_μm_eV": 4.02, "direct_absorption_at_589_nm_per_μm": 0, "efficiency_of_an_ideal_solar_cell_0.5_μm_thick_by_direct_absorption_percent": 3.3}, "structure": {"cell": {"a": 5.327, "b": 7.965, "c": 6.819}, "sites": [["Cr", "4a", 0, 0, 0], ["S", "4c", 0, 0.3466, 0.25], ["O", "8f", 0, 0.2446, 0.0705], ["O", "8g", 0.2279, 0.4549, 0.25]], "relaxed_in": "r²SCAN+U (U = 1 eV on Cr)", "starting_structure": "a calculated one from the Open Quantum Materials Database"}, "ground_state": {"method": "r²SCAN+U", "program": "dft", "energy_above_hull_meV_per_atom": 150, "magnetic_order": "antiferromagnetic"}, "notes_on_the_results": {"notes": ["Every transition is moved up by 1.81 eV, which makes the least direct gap 2.93 eV, as in HSE06. That is also its band gap.", "The transition across r²SCAN+U's least direct gap is forbidden or nearly so: its Kane energy 2|p|²/m is under 0.01 eV. No transition at that point up to 3.0 eV higher has a mean Kane energy of 1 eV.", "Some polarisation reaches 1 per μm at 3.06 eV, and at 3.29 eV all of them do, a spread of 0.22 eV. By axis, it is first reached at 3.06 eV along a, 3.26 eV along b and 3.29 eV along c.", "Up to 10 eV, the mean ε₂, smoothed by 0.1 eV, has peaks of 0.90 at 4.1 eV, 1.2 at 7.5 eV and 2.8 at 9.5 eV.", "Sunlight (AM1.5G) offers 2.2 mA/cm² above the band gap of 2.93 eV, of which a film 500 nm thick on a mirror, with no reflection at its front, absorbs 1.4. With only the radiative loss of a perfect absorber with that gap, a film's efficiency would be 3.3%. That is as uncertain as the absorption near the edge.", "The shift exceeds the gap that it corrects, so the strength of the absorption near the edge is uncertain. Where that absorption is strong, the index is uncertain too, even at long wavelengths. In a magnet one shift for all transitions is crude, and those within an ion's own shell, which colour many such crystals, are missing.", "The remaining notes are on the crystal's structure and ground state.", "Another structure of this formula, one from the Materials Project in space group Pnma, lies 18 meV per atom below the crystal.", "In rougher runs, whose k-points may differ, another magnetic order lies only 0.2 meV per Cr above the one that is given, and has a gap in r²SCAN+U that is about 0.5 eV wider."]}, "run_times": {"this_property": ["HSE06 single point with band energies (24 atoms, 36 k-points, bands at 6 k-points, spin-polarised): 43 s on 16 vCPUs (AMD EPYC).", "r²SCAN+U single point with independent-particle optics (24 atoms, 144 k-points, 72-point k-mesh for the optics, 174 bands, k·p interpolation between the k-points, spin-polarised): 52 s on 16 vCPUs (AMD EPYC).", "r²SCAN+U single point with independent-particle optics (24 atoms, 144 k-points, 1 k-point for the optics, 51 empty bands, spin-polarised): 20 s on 16 vCPUs (AMD EPYC).", "Together these used 31 vCPU-minutes."]}}